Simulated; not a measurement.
{"material": "amorphous Sr₀.₆Si₀.₄O₁.₄ on 4H-SiC", "family": "amorphous insulators on GaN and silicon carbide", "design": {"channel": "4H-SiC", "host": "Sr", "guest": "Si", "share": 0.4, "nitrogen": 0}, "what": "one cell of amorphous Sr₀.₆Si₀.₄O₁.₄", "formula": "Sr27O63Si18", "method": "Quenched from the melt with the learned potential PET-MAD, which also gave the vibrations, and relaxed with its cell in r²SCAN (our DFT code). The gap with vibrations is from one snapshot, so its difference from the gap at rest is noisy. A gap is at Γ. It passes over one filled level for every 20 anions, and up to as many empty ones that are spread over fewer than ten atoms. The optical permittivity is from r²SCAN in VASP.", "check_against_measurements": {"summary": "Barriers for holes were compared with 18 photoemission values from three groups, mostly of simple oxides on GaN. A change of insulator within one group's values was 0.63 eV off, against 1.03 eV for predicting no change, but among the metal oxides alone it was hardly better than predicting no change. Barriers for electrons failed the same check (1.6 eV off, no better than no change), and oxynitrides, the interface's own dipole and the other properties are unchecked.", "properties": {"barrier for holes": {"bar": "missed, with an error in a change of 0.63 eV, where 0.5 was allowed and predicting no change gives 1.03", "least_change_taken_as_resolved": "0.65 eV"}}, "failed": {"barrier for electrons": "an error in a change of 1.63 eV, against a bar of 0.50 and 1.60 for predicting no change"}}, "known_limit": "Against 12 measured cases on GaN and SiC, ten of this method's conduction edges were within about 0.8 eV, as often high as low. MgO's was about 3 eV too low, and that of an oxide of Al and Ti 1.5 eV too high. So a change in the barrier for electrons between insulators was no better than predicting none.", "caveats": ["By our own rule, a cell is partly crystallised if its cations' strongest Bragg peak is over half a perfect crystal's. Glassy ones have 0.15 to 0.4 of it, and some lie between.", "The hybrid's gaps of these glasses can miss those of real films by about 2 eV either way. Silica's is 9.9 eV against a measured 8.9 (Afanas'ev and Stesmans, 2000), and MgO's barriers on GaN are 2.3 eV for holes and 0.1 for electrons, against a measured 1.2 and 2.8 (Supardan and colleagues, 2019)."], "quench_ps": 13.8, "partly_crystallised": false, "density_g_cm3": 3.577, "optical_permittivity_zz": 2.65, "gap_ev": {"r2scan": 3.651, "hse06": 4.625, "dielectric_dependent_pbe0": 6.457, "dielectric_dependent_pbe0_with_vibrations": 6.532}, "cations": {"Si": {"anions_around": 4.0, "median_bond_angstrom": 1.634}, "Sr": {"anions_around": 6.074, "median_bond_angstrom": 2.547}}, "largest_force_left_ev_angstrom": 0.04, "structure_from_learned_potential": {"lattice_angstrom": [[12.174, 0.0, 0.0], [0.0, 12.174, 0.0], [0.0, 0.0, 12.174]], "sites_fractional": [["Sr", 0.7592, 0.4179, 0.461], ["O", 0.655, 0.0747, 0.3463], ["O", 0.8869, 0.0929, 0.3598], ["Sr", 0.7747, 0.716, 0.8027], ["Si", 0.3021, 0.9689, 0.9189], ["Sr", 0.8201, 0.259, 0.9275], ["O", 0.9976, 0.0544, 0.1311], ["Sr", 0.2305, 0.3924, 0.1485], ["Si", 0.4971, 0.2516, 0.5126], ["O", 0.196, 0.913, 0.6511], ["Si", 0.9185, 0.6437, 0.3344], ["O", 0.1927, 0.2038, 0.1426], ["Sr", 0.9072, 0.5376, 0.0308], ["Si", 0.5279, 0.1103, 0.3118], ["Si", 0.7786, 0.0708, 0.283], ["Si", 0.7553, 0.9945, 0.8802], ["Sr", 0.1702, 0.7208, 0.2443], ["Sr", 0.0545, 0.7851, 0.5712], ["Si", 0.0363, 0.4283, 0.3991], ["O", 0.8409, 0.9872, 0.7731], ["O", 0.5071, 0.1397, 0.5836], ["O", 0.9487, 0.9545, 0.5931], ["O", 0.3583, 0.4764, 0.273], ["Sr", 0.6024, 0.4853, 0.9733], ["O", 0.4077, 0.9296, 0.6328], ["O", 0.5047, 0.1442, 0.1876], ["Si", 0.3705, 0.3742, 0.9172], ["O", 0.8127, 0.6114, 0.4101], ["O", 0.0006, 0.5352, 0.3208], ["O", 0.7911, 0.9533, 0.2248], ["O", 0.6708, 0.3112, 0.0634], ["O", 0.0181, 0.9439, 0.944], ["O", 0.9948, 0.1565, 0.9307], ["O", 0.5582, 0.5816, 0.3958], ["Sr", 0.9353, 0.181, 0.5398], ["O", 0.1246, 0.7671, 0.8962], ["O", 0.0547, 0.8054, 0.1099], ["O", 0.8292, 0.3336, 0.6504], ["O", 0.6734, 0.3695, 0.8024], ["Si", 0.392, 0.581, 0.1944], ["O", 0.3999, 0.6901, 0.2793], ["Sr", 0.3092, 0.1597, 0.6767], ["O", 0.977, 0.7158, 0.7285], ["Sr", 0.2771, 0.4463, 0.461], ["Sr", 0.9903, 0.926, 0.2848], ["Sr", 0.3308, 0.8914, 0.4452], ["O", 0.2893, 0.6053, 0.1124], ["Sr", 0.6848, 0.6014, 0.2292], ["O", 0.3037, 0.7347, 0.6782], ["Si", 0.467, 0.6762, 0.3982], ["O", 0.2205, 0.9137, 0.0156], ["O", 0.2362, 0.0547, 0.8422], ["Si", 0.3736, 0.6365, 0.6193], ["O", 0.5202, 0.7905, 0.4372], ["O", 0.3364, 0.8696, 0.8348], ["Sr", 0.5124, 0.3537, 0.2171], ["O", 0.7752, 0.1834, 0.2047], ["O", 0.8747, 0.6704, 0.2114], ["O", 0.7495, 0.8453, 0.6263], ["O", 0.4297, 0.4875, 0.8761], ["O", 0.7105, 0.8751, 0.9065], ["O", 0.9994, 0.7407, 0.3802], ["Si", 0.8235, 0.9558, 0.6388], ["O", 0.2393, 0.4002, 0.934], ["O", 0.4432, 0.0206, 0.3574], ["O", 0.7305, 0.6169, 0.0274], ["O", 0.5048, 0.2285, 0.3793], ["O", 0.3898, 0.0291, 0.9942], ["Sr", 0.6666, 0.1982, 0.6886], ["Sr", 0.5838, 0.9632, 0.5257], ["Sr", 0.4948, 0.4353, 0.6938], ["Sr", 0.6724, 0.6766, 0.5438], ["O", 0.3923, 0.2752, 0.8284], ["O", 0.7428, 0.5384, 0.6783], ["Si", 0.3126, 0.8691, 0.7006], ["Sr", 0.0061, 0.2256, 0.2337], ["O", 0.0993, 0.2108, 0.6736], ["Si", 0.7811, 0.4255, 0.7396], ["O", 0.9233, 0.7069, 0.9326], ["Si", 0.1013, 0.853, 0.998], ["O", 0.079, 0.5654, 0.8573], ["O", 0.502, 0.6339, 0.6469], ["O", 0.8744, 0.4376, 0.8361], ["Si", 0.7604, 0.3119, 0.1642], ["Sr", 0.0568, 0.0298, 0.7531], ["O", 0.5981, 0.3318, 0.5462], ["Si", 0.0232, 0.685, 0.848], ["O", 0.4202, 0.337, 0.0365], ["O", 0.3122, 0.524, 0.6491], ["Sr", 0.0569, 0.4134, 0.7115], ["O", 0.8791, 0.3455, 0.1113], ["O", 0.5092, 0.5538, 0.1406], ["O", 0.1947, 0.9034, 0.3101], ["O", 0.7595, 0.0604, 0.5872], ["Sr", 0.5278, 0.1643, 0.9908], ["O", 0.6768, 0.1005, 0.8636], ["O", 0.1341, 0.3722, 0.3272], ["O", 0.9368, 0.3395, 0.4092], ["Sr", 0.8176, 0.8131, 0.0732], ["Sr", 0.2709, 0.6101, 0.8958], ["Si", 0.9632, 0.052, 0.0064], ["O", 0.831, 0.0325, 0.9878], ["O", 0.3817, 0.3072, 0.5469], ["O", 0.7129, 0.3943, 0.2581], ["Sr", 0.1844, 0.2086, 0.9501], ["O", 0.3574, 0.655, 0.4816], ["O", 0.0814, 0.4701, 0.5172], ["Sr", 0.2969, 0.041, 0.184]]}, "structure_after_r2scan": {"lattice_angstrom": [[12.198, 0.063, 0.188], [0.063, 12.2, -0.053], [0.188, -0.053, 12.104]], "sites_fractional": [["Sr", 0.7579, 0.4182, 0.4615], ["O", 0.6532, 0.0784, 0.3457], ["O", 0.8835, 0.0965, 0.3598], ["Sr", 0.7781, 0.7132, 0.8046], ["Si", 0.3009, 0.9726, 0.9182], ["Sr", 0.8188, 0.2578, 0.9232], ["O", 0.9961, 0.0549, 0.1304], ["Sr", 0.2312, 0.3944, 0.153], ["Si", 0.496, 0.2517, 0.5138], ["O", 0.1994, 0.9137, 0.6487], ["Si", 0.9198, 0.6403, 0.331], ["O", 0.1893, 0.2063, 0.1397], ["Sr", 0.9084, 0.5376, 0.0276], ["Si", 0.5262, 0.1112, 0.3113], ["Si", 0.7784, 0.0735, 0.2825], ["Si", 0.7571, 0.9927, 0.8814], ["Sr", 0.1716, 0.7252, 0.2409], ["Sr", 0.0572, 0.7849, 0.566], ["Si", 0.0366, 0.428, 0.4004], ["O", 0.8443, 0.9841, 0.7725], ["O", 0.5049, 0.1393, 0.5834], ["O", 0.9515, 0.9544, 0.588], ["O", 0.3573, 0.4789, 0.2757], ["Sr", 0.6038, 0.4867, 0.9728], ["O", 0.4113, 0.9227, 0.6273], ["O", 0.5046, 0.1445, 0.1869], ["Si", 0.3727, 0.3742, 0.9218], ["O", 0.8126, 0.61, 0.4082], ["O", 0.0027, 0.5311, 0.3174], ["O", 0.7925, 0.9543, 0.2268], ["O", 0.672, 0.3116, 0.0638], ["O", 0.0191, 0.943, 0.9419], ["O", 0.9914, 0.1549, 0.9292], ["O", 0.5579, 0.5779, 0.3969], ["Sr", 0.9347, 0.1807, 0.5398], ["O", 0.1273, 0.7652, 0.8958], ["O", 0.054, 0.8082, 0.1109], ["O", 0.8269, 0.3291, 0.6505], ["O", 0.6684, 0.3687, 0.8017], ["Si", 0.3936, 0.5818, 0.1962], ["O", 0.4025, 0.6908, 0.2816], ["Sr", 0.3077, 0.1635, 0.6777], ["O", 0.9856, 0.7116, 0.7269], ["Sr", 0.2757, 0.4472, 0.464], ["Sr", 0.989, 0.9272, 0.2874], ["Sr", 0.3316, 0.8907, 0.4422], ["O", 0.2936, 0.607, 0.1139], ["Sr", 0.6863, 0.5994, 0.2292], ["O", 0.3017, 0.7343, 0.6842], ["Si", 0.4685, 0.6749, 0.3995], ["O", 0.2193, 0.9147, 0.0149], ["O", 0.2339, 0.0575, 0.8431], ["Si", 0.3718, 0.6367, 0.6217], ["O", 0.5233, 0.7883, 0.4358], ["O", 0.3388, 0.8745, 0.8324], ["Sr", 0.5142, 0.355, 0.2194], ["O", 0.7768, 0.1839, 0.2024], ["O", 0.8775, 0.6651, 0.2077], ["O", 0.7555, 0.842, 0.6261], ["O", 0.4317, 0.4864, 0.8789], ["O", 0.7114, 0.8743, 0.9079], ["O", 0.9983, 0.738, 0.3759], ["Si", 0.826, 0.9537, 0.6376], ["O", 0.2419, 0.4023, 0.9418], ["O", 0.4436, 0.0206, 0.3578], ["O", 0.7314, 0.6182, 0.0259], ["O", 0.5002, 0.2292, 0.3796], ["O", 0.3876, 0.0315, 0.9929], ["Sr", 0.6619, 0.1961, 0.6893], ["Sr", 0.585, 0.9622, 0.5226], ["Sr", 0.4935, 0.4359, 0.6935], ["Sr", 0.6715, 0.6775, 0.5442], ["O", 0.3935, 0.2746, 0.8314], ["O", 0.7402, 0.5352, 0.6749], ["Si", 0.3141, 0.8689, 0.6991], ["Sr", 0.0036, 0.2278, 0.2322], ["O", 0.0981, 0.2132, 0.6751], ["Si", 0.7763, 0.4236, 0.738], ["O", 0.9242, 0.7099, 0.9324], ["Si", 0.1018, 0.8537, 0.997], ["O", 0.0775, 0.5629, 0.862], ["O", 0.4996, 0.6327, 0.6468], ["O", 0.8677, 0.4395, 0.8334], ["Si", 0.7613, 0.3118, 0.1624], ["Sr", 0.0579, 0.03, 0.7509], ["O", 0.5978, 0.3288, 0.5454], ["Si", 0.0266, 0.6846, 0.8483], ["O", 0.4221, 0.3387, 0.0404], ["O", 0.3106, 0.5249, 0.6526], ["Sr", 0.0488, 0.4165, 0.7094], ["O", 0.8802, 0.3448, 0.107], ["O", 0.5124, 0.5522, 0.143], ["O", 0.1934, 0.9059, 0.3111], ["O", 0.7593, 0.0573, 0.5891], ["Sr", 0.526, 0.165, 0.9901], ["O", 0.6798, 0.0997, 0.8644], ["O", 0.1369, 0.3672, 0.3324], ["O", 0.9371, 0.3405, 0.4122], ["Sr", 0.8166, 0.8128, 0.0752], ["Sr", 0.2711, 0.6069, 0.8955], ["Si", 0.9615, 0.051, 0.0061], ["O", 0.8302, 0.03, 0.9893], ["O", 0.3814, 0.3101, 0.5516], ["O", 0.7137, 0.3938, 0.2592], ["Sr", 0.1777, 0.2143, 0.9476], ["O", 0.3575, 0.6565, 0.4844], ["O", 0.0777, 0.4753, 0.5174], ["Sr", 0.2945, 0.0443, 0.1834]]}, "run_times": ["r²SCAN and HSE06 on the channel's crystal in our DFT code (8 atoms): 8 s on 16 vCPUs (Intel Xeon).", "melt, quench and vibrations of the glass with PET-MAD, 6 runs (108 atoms): 1,565 to 3,192 s each on 4 vCPUs (AMD EPYC).", "r²SCAN relaxation of the glass in our DFT code, 6 runs (108 atoms): 127 to 496 s each on 16 vCPUs (AMD EPYC, Intel Xeon).", "levels of the glass in our DFT code, once with HSE06 and twice with dielectric-dependent PBE0, 6 runs (108 atoms): 203 to 370 s each on 16 vCPUs (AMD EPYC, Intel Xeon).", "melt and quench of the insulator on the channel with PET-MAD, 10 runs (281 atoms): 1,185 to 1,636 s each on 16 vCPUs (AMD EPYC).", "r²SCAN relaxation of the stack in our DFT code, 10 runs (377 atoms): 220 to 976 s each on 16 vCPUs (Intel Xeon)."]}